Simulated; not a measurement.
{"property": "capture of carriers at a defect's level", "host": "hafnon, HfSiO₄", "formula": "HfSiO4", "space_group": "I4_1/amd", "defect": "N on a site of O", "symbol": "N_O", "level": "(+2/+1)", "method": "Every value is calculated by DFT, and not measured, in our plane-wave PAW DFT code. Each is under its method's name: the screened hybrid HSE06; DD-r²SCAN, which is r²SCAN with a share of 1/ε∞ = 0.269 of unscreened exact exchange; the middle-range hybrid HISS; or plain r²SCAN, whose gap is too narrow. The cell has 180 sites, on r²SCAN's lattice, with one mean-value k-point and smooth cutoffs centred on 510 eV (HSE06 and HISS) and 540 eV (DD-r²SCAN and r²SCAN). Each charge's start came from a search of many sites, shapes and spins in r²SCAN and HSE06, on an earlier build. HSE06 relaxed those starts. To find two states that a downhill path joins, one charge's structure is then given the other charge and relaxed. Each method relaxed both states at those spins, and followed each along the line through the minima, with closed shells kept unpolarised. Lower electronic states were searched for at both minima's structures, and not at the other points. The points take a looser SCF tolerance than the default, which moved a test's energy by under 0.2 meV. Where the carrier leaves its orbital on the defect, the difference of the two curves is extended as a straight line. Levels have Kumagai and Oba's correction (Phys. Rev. B 89, 195205), and count from that method's own band edges. The ions beyond the cell are added, as a second vibration that a point charge displaces, to the relaxation energies, Huang–Rhys factors, light, barriers and cross-sections. Cross-sections follow Alkauskas, Yan and Van de Walle (Phys. Rev. B 90, 075202), on each method's anharmonic curves. All take HSE06's electron–phonon coupling with the bands within 26 meV of the edge, uncorrected for the cell's charge, and a point charge's Sommerfeld factor at HSE06's harmonic mean mass. That analysis is by our own code. There is no spin–orbit coupling, dispersion term, vibrational entropy or narrowing of the gap by vibrations.", "lab_check": {"result": "This kind missed most of the marks that were set before it was compared with measurements. Only its levels passed. The figures are HSE06's, mostly for Si, Ge and GaN, and no gate oxide or silicon nitride was checked.", "levels": "Passed in HSE06 and DD-r²SCAN, and missed in the other two. 55 of 57 were found, and missed by 0.13 eV on average (10% of the gap), and by up to 0.67. DD-r²SCAN's missed by 0.13, HISS's by 0.18 and r²SCAN's by 0.28. Differences within a host missed by 0.14 eV, which is 90% of their mean size, though those over 0.2 eV had the right sign in 93% of pairs. The only three in oxides (Ga₂O₃ and ZnO) were all about 0.4 eV too shallow (34 to 71% of their depth). HSE06's gaps of GaN and AlN are 8% too narrow, and the other hybrids' 5 to 16% too wide. Oxides' gaps may be further off.", "relaxation_energies": "Missed. 20 were too large by 0.17 eV on average (53% of the measured mean), as an offset and not a factor, and the other hybrids' were larger still. In GaN about 0.07 eV of that comes from how the measured ones are defined. Changes within a host were good to 28%, and those over 0.1 eV had the right sign in 96% of pairs. Ten phonon energies were 37% too low, largely as they leave out the ions beyond the cell.", "light": "Missed. All 16 energies were too low, by 0.45 eV on average (17%; DD-r²SCAN's missed by 12% and HISS's by 11%) and by up to 1.3 in ZnO, though changes over 0.2 eV within a host all had the right sign. Ten widths in GaN were within 11% on average, but their order was unreliable.", "cross_sections": "Missed badly. 30 of 44 got a value. The 16 that release under three times their relaxation energy were off by a median factor of 10, and by up to 10⁵. The other 14 were off by a median factor of about 6,000, and by up to 10¹⁰ or more, nearly all too low, as were all 7 at attractive centres.", "barriers": "Missed. The cross-sections' own had a value for only 11, which missed by 0.02 eV on average, or as much as their size. Of the 16 classical barriers on the curves, 8 were under 0.1 eV, and the rest were 0.12 to 2.3 eV. So a high barrier or a small cross-section here doesn't show that the real capture is slow."}, "known_error": "A random sample, of 69 levels of 25 defects, was repeated in HSE06 in a cell about twice as large, at one k-point. In gaps over 2 eV the levels moved by 0.3% of the gap on average, the relaxation energies by 1.5% of their mean and the barriers by 5% of theirs. In narrower gaps those were 1.3%, 7% and 27%, the last mostly in a few cases. Cross-sections typically moved under twofold, but at worst by over 10⁵ (in Ge). By the later, fuller set of those repeats, about one in nine distances between the minima, and one in seven Huang–Rhys factors, moved by 10% or more. Searching 26 crossings in all coordinates changed their barriers by about 20% of their mean, and lowered 5 by over 0.1 eV. In a small cell, VASP's HSE06 repeated 172 sums of the two relaxation energies to 0.3% of their mean in the wider gaps, and to 0.5% in the narrower. In one more it ended in another electronic state, and was 55% higher. A barrier that rests on an extended curve is rough. Searching 61 defects again, with three times the random moves, found a lower state at 7 of their 183 stable charges (4%).", "definitions": "Q is the mass-weighted distance along the straight line from the higher charge's minimum (x = 0) to the lower's (x = 1). A charge's relaxation energy is its energy at the other's structure above its own minimum. Its phonon energy is from the cell's curvature along Q about that minimum, and its Huang–Rhys factor counts the phonons in its relaxation. A barrier on the curves is the least classical energy at which the two states meet, with the carrier at its band's edge. Tunnelling or a crossing off the line can make a real activation energy far lower, and a repulsive centre's field adds to it. Marcus's is (released − λ)²/4λ, for the mean relaxation energy λ, where the two are within twofold. A capture is inverted if it releases more than the final charge's relaxation energy. Light's energies are vertical ones, between the level and that band's edge. They're given where they lie in the gap and both charges keep the carrier on the defect, and don't show that it glows. A width is at half height, for a Gaussian. It takes one vibration along the line for all those in the cell, and so is narrower than they would give wherever soft and stiff ones both take part. A cross-section is for direct capture by many phonons alone, into one final structure, and is the coefficient over √(3kT/m), with the density-of-states mass. It leaves out capture through excited or hydrogen-like states, other vibrations, Auger capture and light, so a real one can be far larger. The carrier is taken to be in its band, though many oxides trap holes by themselves. A host's atom between the sites, with an empty site beside it, has sometimes just swung aside by about 1 Å, with its bonds whole. A small v is a vacancy.", "band_gap_eV": {"HSE06": 7.24, "DD-r²SCAN": 8.59, "HISS": 8.21, "r²SCAN": 5.99}, "level_above_valence_band_eV": {"HSE06": 1.44, "DD-r²SCAN": 2.26, "HISS": 2.09, "r²SCAN": 0.64}, "distance_between_the_minima_u½Å": {"HSE06": 2.26, "DD-r²SCAN": 2.29, "HISS": 2.28, "r²SCAN": 2.19}, "longest_move_of_an_atom_Å": {"HSE06": 0.12, "DD-r²SCAN": 0.12, "HISS": 0.11, "r²SCAN": 0.13}, "part_of_each_relaxation_energy_from_ions_beyond_the_cell_eV": 0.31, "states": [{"charge": 2, "net_spin_μB": 1, "structure_in_HSE06": "One N lies 0.91 Å from a 3-fold site of O, with 1 O at 1.40 Å, 1 Si at 1.83 Å and 1 Hf at 2.19 Å.", "relaxation_is_a_rough_one_from_an_extended_curve_in": "r²SCAN", "relaxation_energy_eV": {"HSE06": 1.25, "DD-r²SCAN": 1.34, "HISS": 1.37, "r²SCAN": 1.09}, "phonon_energy_meV": {"HSE06": 40, "DD-r²SCAN": 41, "HISS": 42, "r²SCAN": 39}, "Huang_Rhys_factor": {"HSE06": 27.0, "DD-r²SCAN": 28.0, "HISS": 29.0, "r²SCAN": 23.0}}, {"charge": 1, "net_spin_μB": 0, "structure_in_HSE06": "One N lies 0.80 Å from a 3-fold site of O, with 1 O at 1.52 Å, 1 Si at 1.72 Å and 1 Hf at 2.08 Å.", "relaxation_energy_eV": {"HSE06": 1.33, "DD-r²SCAN": 1.4, "HISS": 1.42, "r²SCAN": 1.24}, "phonon_energy_meV": {"HSE06": 41, "DD-r²SCAN": 42, "HISS": 43, "r²SCAN": 40}, "Huang_Rhys_factor": {"HSE06": 28.0, "DD-r²SCAN": 29.0, "HISS": 29.0, "r²SCAN": 26.0}}], "electron_capture": {"reaction": "N_O(+2) + e⁻ → N_O(+1)", "centre": "attractive", "energy_released_eV": {"HSE06": 5.8, "DD-r²SCAN": 6.33, "HISS": 6.12, "r²SCAN": 5.35}, "barrier_on_the_curves_eV": {"HSE06": "over 2.5", "DD-r²SCAN": "over 2.5", "HISS": "over 2.5", "r²SCAN": "over 2.5"}, "Marcus's_barrier_eV": {"HSE06": "over 2.5", "DD-r²SCAN": "over 2.5", "HISS": "over 2.5", "r²SCAN": "over 2.5"}, "emitted_light_eV": {"HSE06": 4.47, "DD-r²SCAN": 4.93, "HISS": 4.71, "r²SCAN": 4.11}, "its_width_at_0_K_eV": {"HSE06": 0.63, "DD-r²SCAN": 0.64, "HISS": 0.65, "r²SCAN": 0.61}, "absorbed_light_that_frees_the_carrier_eV": {"HSE06": 7.05, "DD-r²SCAN": 7.67, "HISS": 7.5}, "doubts_on_the_cross_section": "In HSE06 the capture releases over three times its relaxation energy, where one vibration gives far too little, and other routes usually take over. An attractive centre often captures much faster through its hydrogen-like states.", "direct_multiphonon_cross_section_at_300_K_cm²": {"HSE06": "under 1e-24", "DD-r²SCAN": "under 1e-24", "HISS": "under 1e-24", "r²SCAN": "under 1e-24"}, "in_HSE06": {"coupling_eV_per_u½Å": 0.0086, "coupling_taken_at": "N_O(+1)", "Sommerfeld_factor_at_300_K": 45.0}}, "hole_capture": {"reaction": "N_O(+1) + h⁺ → N_O(+2)", "centre": "repulsive", "energy_released_eV": {"HSE06": 1.44, "DD-r²SCAN": 2.26, "HISS": 2.09, "r²SCAN": 0.64}, "barrier_rests_on_an_extended_curve_in": "r²SCAN", "barrier_on_the_curves_eV": {"HSE06": 0.01, "r²SCAN": 0.05}, "Marcus's_barrier_eV": {"HSE06": 0.0, "DD-r²SCAN": 0.14, "HISS": 0.09, "r²SCAN": 0.06}, "emitted_light_eV": {"HSE06": 0.2, "DD-r²SCAN": 0.92, "HISS": 0.71}, "its_width_at_0_K_eV": {"DD-r²SCAN": 0.62}, "absorbed_light_that_frees_the_carrier_eV": {"HSE06": 2.77, "DD-r²SCAN": 3.65, "HISS": 3.5, "r²SCAN": 1.88}, "direct_multiphonon_cross_section_at_300_K_cm²": {"HSE06": 1.3e-18, "DD-r²SCAN": 3.1e-20, "HISS": 1.5e-19, "r²SCAN": 2.7e-19}, "its_range_among_the_hybrids_in_decades": 1.6, "in_HSE06": {"coupling_eV_per_u½Å": 0.021, "coupling_taken_at": "N_O(+2)", "Sommerfeld_factor_at_300_K": 0.00016, "coefficient_at_300_K_cm³_per_s": 8.2e-12, "cross_section_cm²": {"150 K": 9.5e-20, "450 K": 4.3e-18}, "its_activation_energy_near_300_K_eV": 0.08}}, "agreement_between_methods": {"the_level_lies": {"in the gap's lower half": "HSE06, DD-r²SCAN, HISS and r²SCAN"}, "the_lower_barrier_on_the_curves_is": {"the hole's": "HSE06, DD-r²SCAN, HISS and r²SCAN"}, "the_electron's_capture_is": {"inverted": "HSE06, DD-r²SCAN, HISS and r²SCAN"}, "the_hole's_capture_is": {"inverted": "HSE06, DD-r²SCAN and HISS", "not inverted": "r²SCAN"}, "range_of_λ_among_the_hybrids_as_percent_of_its_mean": 8}, "atoms_in_HSE06": {"orbital_that_takes_the_carrier": "By Löwdin's projections at x = 0.5 and one k-point, which can make like atoms differ, it has 71% on N1 (mostly p) and 5% on O1 (mostly p), and 0% on the half of the atoms that is furthest from the defect.", "bonds_and_near_distances_that_change_most_Å_from_+2_to_+1": ["Hf1–O1 2.459 → 2.325", "O1–N1 1.397 → 1.516", "Si1–N1 1.833 → 1.721", "Hf1–N1 2.192 → 2.083", "Hf2–O1 2.487 → 2.419", "Hf1–O6 2.099 → 2.166"], "columns": "atom | place at x = 0, in Å from the defect's middle | move to x = 1, in Å | moments at x = 0 and 1, in μB | Bader charges likewise", "nearest_atoms": ["N1 | 0.00 0.00 0.00 | 0.05 -0.03 0.10 | 0.69 0.00 | -0.64 -1.17", "O1 | -0.94 0.61 -0.84 | -0.07 0.00 0.05 | 0.09 0.00 | -0.99 -1.11", "Si1 | 1.70 -0.33 -0.60 | -0.10 0.00 0.04 | 0.03 0.00 | 3.27 3.27", "Hf1 | -1.77 -0.51 1.19 | 0.07 0.01 -0.05 | 0.01 0.00 | 2.79 2.78", "O2 | -1.63 -1.68 -0.82 | -0.10 -0.04 -0.05 | 0.05 0.00 | -1.53 -1.55", "Si2 | -1.48 -0.61 -2.00 | -0.01 0.03 0.04 | 0.02 0.00 | 3.29 3.29", "O3 | 1.86 0.84 -1.66 | -0.02 -0.01 0.00 | 0.01 0.00 | -1.54 -1.53", "O4 | -1.63 1.64 1.41 | -0.03 0.03 0.02 | 0.01 0.00 | -1.54 -1.54", "O5 | 2.62 -0.39 0.69 | 0.01 -0.02 -0.01 | 0.01 0.00 | -1.56 -1.55", "Hf2 | -1.56 2.98 -0.43 | 0.01 -0.05 0.01 | 0.01 0.00 | 2.84 2.84", "O6 | -2.81 -0.45 3.01 | 0.01 0.01 -0.01 | 0.00 0.00 | -1.52 -1.54"]}, "curves_in_HSE06": {"columns": "x | Q in u½Å | the cell's energy in eV above its own minimum, of N_O(+2) | of N_O(+1). Brackets mark a point that the curve leaves out, as one charge's electrons are changing their state there or before it, and a dash one that wasn't obtained.", "points": ["-1.59 | -3.60 | 2.608 | 6.671", "-1.18 | -2.67 | 1.406 | 4.743", "-0.78 | -1.76 | 0.605 | 3.182", "-0.38 | -0.86 | 0.143 | 1.934", "0.00 | 0.00 | 0.000 | 1.023", "0.25 | 0.57 | 0.060 | 0.579", "0.50 | 1.13 | 0.240 | 0.259", "0.75 | 1.70 | 0.535 | 0.065", "1.00 | 2.26 | 0.940 | 0.000", "1.37 | 3.09 | 1.702 | 0.143", "1.75 | 3.96 | (2.417) | 0.603", "2.14 | 4.84 | – | 1.403", "2.55 | 5.77 | – | 2.600"]}, "host_crystal": {"primitive_cell_Å": ["3.2906 3.2906 2.9854", "-3.2906 -3.2906 2.9854", "3.2906 -3.2906 -2.9854"], "supercell_matrix": [[3, 1, 1], [-1, 0, 2], [-2, -3, -2]], "nearest_image_Å": 13.7, "means_over_directions_in_r²SCAN": {"optical_permittivity": 3.72, "static_permittivity": 11.6, "mean_longitudinal_optical_phonon_meV": 95}, "masses_of_one_band_and_valley_in_HSE06": {"electron": {"density_of_states": 6.1, "harmonic_mean": 2.6}, "hole": {"density_of_states": 3.6, "harmonic_mean": 2.3}}}, "notes_on_the_results": {"notes_with_values_in_HSE06_unless_they_name_another_method": ["N_O(+2) is never the lowest charge (a negative U), by at least 0.48 eV: +4 and 0 are equal at 1.51 eV from the valence band's edge.", "The search for starts, in HSE06 or r²SCAN, met a state well under its own lowest N_O(+2), at this charge or another, in which the host had rearranged further or another defect had formed. That state wasn't taken as a start.", "This N_O(+1) lies 0.31 eV above the lowest that was found at that charge, and so is metastable. The level between the two charges' lowest states is at 1.13 eV from the valence band's edge.", "N_O(+1) is never the lowest charge (a negative U), by at least 0.11 eV: +4 and 0 are equal at 1.51 eV from the valence band's edge.", "The search for starts, in HSE06 or r²SCAN, met a state well under its own lowest N_O(+1), at this charge or another, in which the host had rearranged further or another defect had formed. That state wasn't taken as a start."]}, "run_times": ["HSE06 relaxation and search for lower electronic states in our DFT code, 4 runs (180 atoms): 32 to 48 s each on one H100.", "HSE06 in our DFT code: both charges' relaxations, the points of both curves, and the searches for lower electronic states (180 atoms): 223 s on one H100.", "HSE06 relaxation of the perfect supercell, and band edges in the primitive cell, in our DFT code (180 atoms): 23 s on one H200.", "HSE06 electron–phonon couplings with the band edges in our DFT code (180 atoms): 255 s on one H100.", "DD-r²SCAN in our DFT code: both charges' relaxations, the points of both curves, and the searches for lower electronic states (180 atoms): 296 s on one H100.", "DD-r²SCAN relaxation of the perfect supercell, and band edges in the primitive cell, in our DFT code (180 atoms): 21 s on one H200.", "HISS in our DFT code: both charges' relaxations, the points of both curves, and the searches for lower electronic states (180 atoms): 281 s on one H100.", "HISS relaxation of the perfect supercell, and band edges in the primitive cell, in our DFT code (180 atoms): 57 s on one H200.", "r²SCAN in our DFT code: both charges' relaxations, the points of both curves, and the searches for lower electronic states (180 atoms): 1,308 s on 32 vCPUs (AMD EPYC 9755).", "r²SCAN relaxation of the perfect supercell, and band edges in the primitive cell, in our DFT code (180 atoms): 29 s on 32 vCPUs (AMD EPYC)."]}